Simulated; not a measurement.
{"formula": "Sr3V2H2O5", "space_group": "Immm", "property": "electric field gradients and quadrupole couplings", "method": {"name": "r²SCAN", "program": "dft", "known_error": "In our tests on 74 crystals, none a known magnet or with a U, 83 quadrupole couplings lay typically 10% from the measured ones, but small ones can be far off, and in four salts with nearly degenerate d orbitals Fe's Mössbauer splittings were mostly 1.6 to 3 times too large."}, "notes": ["The gradients are for atoms at rest. Vzz is the tensor's principal value of largest size. A coupling is the size of eQVzz/h, for the isotope's tabulated quadrupole moment Q (Stone, IAEA, INDC(NDS)-0833, 2021). A site's number counts its element's sites in the structure's order.", "The gradients are those of the magnetic state, whose order, uneven filling of the orbitals or slight distortion can give a site a gradient or an asymmetry that the structure's symmetry forbids. Where it makes a site's atoms differ, the largest is given. An NQR line leaves out the hyperfine field of that order, which would split it.", "Our tests had no ²H. Where water or a CH₃, NH₃ or NH₄ group turns, a measured coupling is an average, and can be far smaller.", "The remaining notes are on the crystal's structure and ground state.", "r²SCAN can choose the wrong magnetic order, or give one to a crystal that really has none."], "caution": "The crystal's structure or ground state is in some doubt; see the notes after the results.", "structure": {"cell": {"a": 3.66, "b": 3.908, "c": 20.593}, "sites": [["Sr", "2a", 0, 0, 0], ["Sr", "4i", 0, 0, 0.1861], ["V", "4i", 0, 0, 0.4035], ["O", "2c", 0.5, 0.5, 0], ["O", "4i", 0, 0, 0.3071], ["O", "4j", 0.5, 0, 0.0951], ["H", "4j", 0.5, 0, 0.4037]], "relaxed_in": "r²SCAN", "starting_structure": "a calculated one from the Materials Cloud three-dimensional crystals database, as copied in the data set Massive Atomic Diversity"}, "values": {"sites": {"Sr1": {"Vzz_1e21_V_per_m2": -3.87, "asymmetry": 0.3, "isotope": "87Sr", "quadrupole_coupling_size_MHz": 28.6, "highest_NQR_line_MHz": 4.72}, "Sr2": {"Vzz_1e21_V_per_m2": -2.0, "asymmetry": 0.47, "isotope": "87Sr", "quadrupole_coupling_size_MHz": 14.8, "highest_NQR_line_MHz": 2.42}, "V": {"Vzz_1e21_V_per_m2": -2.94, "asymmetry": 0.09, "Vzz_axis": "along a (towards a neighbouring H)", "isotope": "51V", "quadrupole_coupling_size_MHz": 3.7, "highest_NQR_line_MHz": 0.793}, "O1": {"Vzz_1e21_V_per_m2": 2.79, "asymmetry": 0.12, "isotope": "17O", "quadrupole_coupling_size_MHz": 1.73, "highest_NQR_line_MHz": 0.516}, "O2": {"Vzz_1e21_V_per_m2": -1.13, "asymmetry": 0.77, "isotope": "17O", "quadrupole_coupling_size_MHz": 0.702, "highest_NQR_line_MHz": 0.193}, "O3": {"Vzz_1e21_V_per_m2": 2.55, "asymmetry": 0.05, "isotope": "17O", "quadrupole_coupling_size_MHz": 1.58, "highest_NQR_line_MHz": 0.474}, "H": {"Vzz_1e21_V_per_m2": 1.03, "asymmetry": 0.02, "isotope": "2H", "quadrupole_coupling_size_MHz": 0.071, "highest_NQR_line_MHz": 0.054}}}, "ground_state": {"method": "r²SCAN", "program": "dft", "energy_above_hull_meV_per_atom": 0, "magnetic_order": "antiferromagnetic"}, "notes_on_the_results": {"notes": ["By Löwdin's projections, V's d orbitals hold 3.48 electrons, and dxy + dx²−y² − (dxz + dyz)/2 − dz² is −0.74, with z along the axis of Vzz. These counts move charge from anions to cations, so they compare only between sites with like neighbours, and to about 0.03 electron. A positive imbalance makes Vzz more positive, but uneven p orbitals, which aren't counted, often outweigh it.", "The remaining notes are on the crystal's structure and ground state.", "Without a U, the gap in r²SCAN of a compound with moments on an open d shell can be several times too narrow."]}, "run_times": {"this_property": ["r²SCAN single point with electric field gradients (24 atoms, 162 k-points, spin-polarised): 19 s on 16 vCPUs (AMD EPYC).", "r²SCAN single point (24 atoms, 162 k-points, spin-polarised): 29 s on 16 vCPUs (AMD EPYC).", "Together these used 13 vCPU-minutes."]}}